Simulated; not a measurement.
{"material": "amorphous Hf₉₃La₇ oxynitride with 35% N", "nominal_atomic_percent": {"Hf": 34.8, "La": 2.62, "N": 21.9, "O": 40.68}, "how_its_cells_were_made": "The learned potential PET-MAD-S 1.6 cooled 6 melts of about 102 atoms (starting temperature 4300 to 4500 K) at 95 to 300 K/ps, with its pressure corrected to DFT's, to 45% of their starting temperature, and then to 300 K in a few ps. VASP, in r²SCAN+rVV10 without spin, then relaxed each glass's atoms and volume at 0 K. Springs kept the hot anions from pairing. So fast a quench leaves more disorder than a real glass has, and the composition may really crystallise or unmix.", "cells": 6, "density": {"method": "The volume that VASP's r²SCAN+rVV10 gave after the learned potential's quench.", "known_error": "It was 4% from the measured density (root mean square) in 45 oxide glasses and dense films.", "g_per_cm3": 9.66}, "thermal_conductivity": {"method": "Calculated by the harmonic theory of Allen and Feldman, in r²SCAN+rVV10 without spin, by our plane-wave PAW DFT code. That relaxed each cell's atoms again at its volume, to 0.003 eV/Å, and found its force constants by perturbation theory, at 500 eV and Γ. They were interpolated to 4×4×4 wavevectors, with the long-ranged forces of the Born charges. A mode's diffusivity sums its couplings to the others by the heat flux, and we gave that sum's delta function a Gaussian's standard deviation of 1 to 1.1 meV, which is four spacings of the lower half of the modes. The modes have Bose–Einstein statistics, and the structure is frozen at every temperature. Anharmonicity, the long free paths of sound waves, any electrons' heat and a film's interfaces are left out.", "known_error": "It usually reads low, and it failed its check on films. For about 55 bulk oxide glasses at room temperature, it gave a median 0.8 of the measured value, and 0.65 to 1.1 for eight in ten. About a quarter of those were measured as diffusivities, which we multiplied by our own heat capacities. For 19 oxide and nitride films the median was 0.8 too, but that range was 0.5 to 1.6, and it predicted the changes between one laboratory's films no better than assuming none. In–Zn and In–Ga–Zn oxides read 0.45 to 0.75, and no oxide of Hf or Zr could be checked. Other temperatures are nearly unchecked, and the cold values can be much lower still, as Si₃N₄'s was at 100 K.", "numerical_tests": "In tests on three to fourteen oxide cells each, other k-points, a higher cutoff or HSE06 moved the value at 300 K by under 2%. Twice the atoms moved Al₂O₃'s by 2%, and SiO₂'s by −1 ± 8%. VASP's force constants, with our own sum, agreed within 3% in two cells.", "at_300_k_w_per_m_k": 0.814, "its_standard_error_over_the_cells": 0.01, "by_cell_at_300_k_w_per_m_k": {"1": 0.85, "2": 0.817, "3": 0.823, "4": 0.805, "5": 0.774, "6": 0.815}, "thermal_diffusivity_at_300_k_mm2_per_s": 0.333, "by_temperature_w_per_m_k": {"100 K": 0.413, "150 K": 0.559, "200 K": 0.671, "250 K": 0.754, "300 K": 0.814, "400 K": 0.889, "500 K": 0.931, "600 K": 0.956}}, "minimum_thermal_conductivity": {"method": "Cahill and Pohl's formula, for comparison, with the speeds of sound from Voigt's averages of VASP's r²SCAN+rVV10 elastic constants. For those a learned potential proposed how the ions follow a strain.", "known_error": "For about 75 oxides and nitrides, the value at 300 K was a median 1.0 times the measured one, and 0.7 to 1.6 for eight in ten. Such cells' Young's moduli average about a fifth under the measured ones, so the speeds are probably a tenth low.", "longitudinal_and_transverse_speeds_km_per_s": [4.86, 2.47], "at_300_k_w_per_m_k": 0.89, "at_high_temperature_w_per_m_k": 0.99}, "thermodynamics": {"method": "Our harmonic sums over the same r²SCAN+rVV10 modes of our DFT code, at constant volume.", "known_error": "They weren't checked against measurements. They leave out anharmonicity, expansion, the glass transition and the configurational entropy.", "heat_capacity_j_per_g_k": {"100 K": 0.112, "150 K": 0.162, "200 K": 0.201, "250 K": 0.231, "300 K": 0.253, "400 K": 0.281, "500 K": 0.296, "600 K": 0.306}, "vibrational_entropy_at_300_k_j_per_k_and_mole_of_atoms": 21.2, "zero_point_energy_mev_per_atom": 66.2}, "vibrations": {"method": "Our sums over the same harmonic r²SCAN+rVV10 modes and Allen–Feldman diffusivities of our DFT code, with the cells pooled. A participation ratio is 1 where all atoms share a mode's energy equally.", "known_error": "They weren't checked against measurements. In four cells of various glasses, VASP's wavenumbers agreed within about 5 cm⁻¹ (root mean square). So small a cell describes the lowest band poorly, and overstates a localised mode's participation ratio.", "columns": ["per cent of the modes", "their mean diffusivity in mm²/s", "per cent of the conductivity at 300 K", "their mean participation ratio at Γ", "per cent of the infrared intensity at Γ, by the Born charges of every cell"], "by_wavenumber_per_cm": {"0 to 50": [2.0, 0.772, 6.1, 0.19, 0.2], "50 to 100": [9.3, 0.45, 16.2, 0.25, 0.8], "100 to 150": [12.0, 0.377, 17.3, 0.27, 1.6], "150 to 200": [9.5, 0.333, 11.7, 0.3, 2.8], "200 to 250": [8.0, 0.219, 6.3, 0.3, 5.1], "250 to 300": [5.3, 0.225, 4.0, 0.26, 12.7], "300 to 350": [5.9, 0.289, 5.5, 0.27, 13.8], "350 to 400": [6.4, 0.324, 6.2, 0.28, 16.5], "400 to 450": [6.5, 0.345, 6.3, 0.3, 12.4], "450 to 500": [6.8, 0.321, 5.6, 0.3, 9.6], "500 to 550": [6.4, 0.296, 4.5, 0.29, 8.2], "550 to 600": [5.8, 0.296, 3.7, 0.27, 6.1], "600 to 650": [4.3, 0.285, 2.4, 0.27, 3.6], "650 to 700": [3.6, 0.31, 1.9, 0.26, 2.1], "700 to 750": [3.6, 0.252, 1.4, 0.21, 1.9], "750 to 800": [2.7, 0.156, 0.6, 0.13, 1.3], "800 to 850": [1.6, 0.061, 0.1, 0.06, 1.0], "850 to 900": [0.4, 0.021, 0.0, 0.02, 0.4], "900 to 950": [0.1, 0.007, 0.0, 0.02, 0.1]}}, "dielectric_response": {"method": "Perturbation theory in r²SCAN+rVV10 by our DFT code, on a shifted 2×2×2 mesh, with the ions' part from the harmonic modes at Γ. One soft mode can dominate that part in a cell, so these are medians over every cell.", "known_error": "These weren't themselves checked against measurements. In 356 oxide cells both constants were a median 2% above those of a method in VASP, whose static constant erred by about 25% against measured oxides. That one was 1.6 to 1.8 times too high for five of nine films with much La or Zr, and only 0.4 to 0.6 of the four highest measured constants, those of Nb₂O₅, SrTa₂O₆, LaLuO₃ and a bismuth borate.", "electronic_dielectric_constant": 5.52, "static_dielectric_constant": 24.6, "mean_born_charges_e": {"Hf": 4.87, "La": 4.41, "N": -3.27, "O": -2.69}}, "notes_on_the_results": {"remarks": ["2 of the 6 melts showed Bragg peaks at first, and ended amorphous only when cooled again, faster."]}, "run_times": ["r²SCAN+rVV10 relaxation, perturbation theory with a field and Allen–Feldman sums in our DFT code, 6 runs (96 to 104 atoms): 761 to 1,112 s each on 16 vCPUs (AMD EPYC)."]}